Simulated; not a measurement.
{"formula": "Y4CoRh3", "space_group": "P4/mmm", "property": "magnetic ground state among collinear orders", "method": {"name": "r²SCAN", "program": "dft", "known_error": "On metals of V to Ni other than oxides and halides in our tests, it told rightly whether a magnet has a net moment or is an antiferromagnet in 82 of 96, made strong magnets' net moments 14% too large on average, and gave moments to 13 of 22 that have no magnetic order. Its competing phases and elements may have used any of our builds. Put on one zero, their energies agreed within 0.13 meV per atom in nine of ten, but about one magnetic run in fifty ended in another state."}, "notes": ["The moments are spins alone, and a site's is that within a sphere whose radius is about 0.4 of its atom's shortest bond.", "A label such as Y1 counts that element's sites, in the structure's order.", "The polarisation is averaged over about 0.1 eV.", "Moments that are too large can reverse the polarisation's sign, as they do in iron.", "r²SCAN puts the magnetic metals Cr, Fe and Co too low in energy beside many of their compounds, so one that has been made can seem unstable, most of all where that element is among its competing phases.", "In our tests r²SCAN made most magnetic metals' net moments too large, a few by over half. A weak moment can be several times too large, and even a large one may not be real."], "caution": "Some of these results are doubtful; see the notes after them.", "values": {"magnetic_order": "ferromagnetic", "kind_of_order_is_decided_in_this_method": true, "net_moment_μB_per_formula_unit": 0.55, "magnetisation_T": 0.04, "site_moments_μB": {"Y1": -0.15, "Co": 1.47, "Rh1": 0.11, "Rh2": -0.05}, "spin_polarisation_at_fermi_level_percent": 21, "list_of_orders": [{"order": "parallel spins", "energy_meV_per_magnetic_atom": 0}, {"order": "spins opposed in none of the Co–Co pairs at 3.41 Å, none at 4.82 Å and half at 13.67 Å", "energy_meV_per_magnetic_atom": 15.0}, {"order": "spins opposed in none of the Co–Co pairs at 3.41 Å, none at 4.82 Å and all at 13.67 Å", "energy_meV_per_magnetic_atom": 36}, {"order": "spins opposed in half of the Co–Co pairs at 3.41 Å, all at 4.82 Å and none at 13.67 Å", "energy_meV_per_magnetic_atom": 43}, {"order": "spins opposed in all of the Co–Co pairs at 3.41 Å, none at 4.82 Å and none at 13.67 Å", "energy_meV_per_magnetic_atom": 180}]}, "structure": {"cell": {"a": 3.409, "c": 13.671}, "sites": [["Y", "2g", 0, 0, 0.1236], ["Y", "2g", 0, 0, 0.3742], ["Co", "1c", 0.5, 0.5, 0], ["Rh", "1d", 0.5, 0.5, 0.5], ["Rh", "2h", 0.5, 0.5, 0.25]], "relaxed_in": "r²SCAN", "starting_structure": "a calculated one from the Alexandria database"}, "ground_state": {"method": "r²SCAN", "program": "dft", "energy_above_hull_meV_per_atom": 22}, "notes_on_the_results": {"notes": ["By their coarse meshes of k-points, the list's energies can be several meV off.", "This is the lowest state found from nine collinear starts. The list's distances and energies, per Co, are from rougher runs with fewer k-points, on the structure relaxed from parallel spins. With the two compared states relaxed and with the full k-points, the best other state of short period (spins opposed in none of the pairs at 3.41 Å, none at 4.82 Å and all at 13.67 Å) lies 18.5 meV per Co higher. An order that turns over less often, as with two layers up and two down, or unevenly, as with one spin in four, lies closer to parallel spins, at +14.2 meV per Co with the full k-points, but isn't counted as the best other state. The list leaves out further states, from +88 up."]}}